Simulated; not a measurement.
{"formula": "C4H8Cl2NpO3", "space_group": "C2/c", "property": "magnetic ordering temperature, exchange couplings and magnons", "method": {"name": "r²SCAN+rVV10 fit to collinear orders' energies, with a classical Monte Carlo", "program": "The DFT code and UppASD 6.0.2", "known_error": "Our tests had too few crystals with such spins to give its error."}, "notes": ["These values belong to the calculated collinear order, which may well not be the real one, and another order would have others.", "The couplings are from the energies of collinear orders, with the relaxed crystal held. 14 runs were made, in cells of up to 72 atoms. The k-meshes have 12 to 24 points.", "The Curie–Weiss temperature is much rougher than an ordering temperature, and can have the wrong sign where couplings compete.", "With the same couplings, quantum spins S would have mean-field and Curie–Weiss temperatures (S + 1)/S times as large as these classical ones.", "The remaining notes are on the crystal's structure and ground state.", "A partly filled 5f shell has several states in r²SCAN, and a calculation can end in one that is up to 0.1 eV per atom above the lowest, with another gap and another ranking of the magnetic orders.", "The ground state's moments on neptunium are the spins alone, without the orbital moments that spin–orbit coupling brings. The real moments on neptunium, and their order, may be quite different, or they may vanish.", "r²SCAN puts the filled 5f levels of neptunium too high and the empty ones too low, so the real gap may be much wider than r²SCAN's.", "With spin–orbit coupling a gap in r²SCAN+rVV10 is usually too narrow, so it needn't be nearer the real one than the gap without.", "r²SCAN+rVV10 can choose the wrong magnetic order, or give one to a crystal that really has none."], "caution": "Some of these results are doubtful; see the notes after them.", "values": {"neel_temperature_K": null}, "structure": {"cell": {"a": 10.532, "b": 9.938, "c": 8.681, "beta": 110.82}, "sites": [["Np", "4e", 0, 0.0586, 0.25], ["H", "8f", 0.0752, 0.4676, 0.9368], ["H", "8f", 0.1358, 0.4033, 0.786], ["H", "8f", 0.1582, 0.3712, 0.1881], ["H", "8f", 0.1972, 0.3375, 0.4016], ["C", "8f", 0.0731, 0.4812, 0.8112], ["C", "8f", 0.1217, 0.379, 0.2909], ["O", "4e", 0, 0.2946, 0.25], ["O", "8f", 0.1772, 0.0614, 0.3275], ["Cl", "8f", 0, 0.158, 0.5549]], "relaxed_in": "r²SCAN+rVV10", "starting_structure": "a measured one from the Crystallography Open Database"}, "ground_state": {"method": "r²SCAN+rVV10", "program": "dft", "energy_above_hull_meV_per_atom": 171, "magnetic_order": "antiferromagnetic", "kind_of_order_is_decided_in_this_method": false}, "notes_on_the_results": {"notes": ["Because of the f moments of Np, none of the figures below is given as a value.", "They are fitted to E = −Σ J e·e over pairs of unit vectors, so a positive J favours parallel spins. There are 5 couplings, out to 8.7 Å, which take in those of longer bonds. Of the couplings, 1 is too small to tell from none, and taken as none. The fit misses the energies by 0.00 meV per spin, where those energies span 0.22 meV per spin. The spins are Np 1.0 μB, by the orders' net moments. Spin–orbit coupling is left out, and the functional describes the f moments of Np badly, so what follows may be far from the truth.", "The chief couplings in meV, each with the first atom's number of such neighbours and how their spins lie: Np–Np −0.10 (2 at 4.49 Å, opposed), −0.01 (2 at 6.69 Å, opposed), 0.00 (4 at 7.24 Å, parallel), −0.02 (2 at 8.68 Å, parallel).", "All of one atom's couplings add up to: Np +0.17 meV. In such a sum each counts as positive where it favours this order. In the model, parallel spins lie 0.22 meV per spin above this order, with the structure held.", "This order isn't quite stable in the model, but cooling it in UppASD finds nothing that is lower by a thousandth of its energy.", "In a classical Monte Carlo (UppASD) it orders at 0.09 K, against 0.65 K in mean field. In one direction the order has next to no stiffness, so the Monte Carlo's figure depends much on the shape of the sample that was simulated, and isn't given as a value. The Curie–Weiss temperature is −1.0 K.", "Magnons, by UppASD's linear spin-wave theory without anisotropy: their band is 0.28 meV wide, and long waves travel at 0.14 km/s in the fastest direction. The long waves' speed in the slowest direction couldn't be settled. But the long waves depend too much on distant couplings for that to be given as a value.", "The remaining notes are on the crystal's structure and ground state.", "Its volume ends 6% smaller than in the measured structure from which it began. The calculation leaves out thermal and zero-point expansion.", "The magnetic order is undecided, since the lowest states are too close to rank with confidence.", "The gap depends on the order: in r²SCAN+rVV10 and on the same k-points, another state, with a net moment of 1.0 μB per formula unit, has a gap that is 0.15 eV narrower."]}, "run_times": {"this_property": ["r²SCAN+rVV10 single point, 14 runs (spin-polarised): from 21 s (36 atoms, 24 k-points) to 1.9 min (72 atoms, 18 k-points) on 16 vCPUs, summing to 16 min.", "UppASD, classical Heisenberg Monte Carlo temperature scan with the model's ground state and spin waves (2 spins and 10 couplings per cell, supercells of some thousands of spins): 39 s on 16 vCPUs (AMD EPYC).", "Together these used 4.4 vCPU-hours."]}}